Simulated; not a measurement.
{"formula": "Mn15Si26", "space_group": "I-42d", "property": "a calculation that gave no result", "of": "relaxed structure and ground state", "method": {"name": "LAK", "program": "VASP 6.6.1", "in_general": "The crystal is relaxed with density functional theory in VASP, a plane-wave PAW code, using LAK, a meta-GGA functional, with spin. DFT starts from a learned potential's guess (PET-MAD or PET-OMat) where that lies near the starting structure, and from the starting structure too where the guess goes far. A few collinear magnetic orders are tried wherever a moment survives, and the relaxation keeps the starting symmetry unless such an order lowers it. All this is at 0 K, for perfectly ordered crystals, without zero-point energy, spin–orbit coupling, a Hubbard U or long-range dispersion forces. VASP gives the energies, forces and stresses, and our own optimiser moves the atoms and the cell, with the stress corrected for the finite cutoff."}, "notes": ["Its times may leave out other runs that it had begun."], "structure": {"relaxed_in": null, "starting_structure": "a measured one from the Crystallography Open Database", "before_relaxation": {"space_group": "I-42d", "cell": {"a": 5.531, "c": 65.311}, "sites": [["Mn", "4a", 0, 0, 0], ["Mn", "8c", 0, 0, 0.0653], ["Mn", "8c", 0, 0, 0.133], ["Mn", "8c", 0, 0, 0.1996], ["Mn", "8c", 0, 0, 0.2669], ["Mn", "8c", 0, 0, 0.3326], ["Mn", "8c", 0, 0, 0.4013], ["Mn", "8c", 0, 0, 0.4644], ["Si", "8d", 0.3479, 0.25, 0.125], ["Si", "16e", 0.1485, 0.6811, 0.2189], ["Si", "16e", 0.1523, 0.2256, 0.8937], ["Si", "16e", 0.1555, 0.7161, 0.4881], ["Si", "16e", 0.1566, 0.1657, 0.432], ["Si", "16e", 0.1591, 0.1878, 0.1652], ["Si", "16e", 0.1642, 0.6833, 0.952]]}}, "notes_on_the_results": {"notes": ["It was stopped before it finished."]}, "run_times": {"this_calculation": ["The learned potential PET-OMat, first guess at the structure, which DFT may not use (82 atoms): 13 s on 4 vCPUs (AMD EPYC).", "VASP, LAK single point, unfinished (82 atoms, 25 k-points, spin-polarised, light settings): 6.0 h on 16 vCPUs (AMD EPYC).", "Together these used 96 vCPU-hours."]}}